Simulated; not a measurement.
{"formula": "CaMn2O4", "space_group": "P-1", "property": "refractive index and optical absorption", "method": {"name": "r²SCAN+U by independent particles, moved to HSE06's gap, without excitons, local fields, phonons or spin–orbit coupling", "program": "dft", "known_error": "We have no test on magnets, and in our tests on 54 other crystals with direct gaps over 1.2 eV, it missed the refractive index measured below the gap by 3% on average."}, "notes": ["In a magnet one shift for all transitions is crude, and those within an ion's own shell, which colour many such crystals, are missing.", "The onsets share the error of HSE06's gap. In our tests on 44 magnetic insulators of 3d metals, HSE06 missed the measured gap, mostly an edge of absorption, by 0.7 eV on average, and was usually too wide.", "Coordinates of k are in the reciprocal axes of the conventional cell.", "The remaining notes are on the crystal's structure and ground state.", "In our tests on oxides, the gap in r²SCAN with a U missed measured ones by 0.5 eV on average, and was about as often too wide as too narrow.", "r²SCAN+U can choose the wrong magnetic order, or give one to a crystal that really has none."], "values": {"refractive_index_at_long_wavelengths": 1.99, "electronic_permittivity": 3.97, "refractive_index_at_589_nm": 2.05, "refractive_index_at_589_nm_by_polarisation": {"at 48° from a": 1.84, "at 27° from c": 2.07, "at 35° from b": 2.22}, "birefringence_at_long_wavelengths": 0.331, "birefringence_at_589_nm": 0.378, "abbe_number": 23, "onset_of_direct_absorption_at_1_per_μm_eV": 3.64, "onset_above_band_gap_eV": 0.12, "onset_of_direct_absorption_at_10_per_μm_eV": 4.49, "direct_absorption_at_589_nm_per_μm": 0, "efficiency_of_an_ideal_solar_cell_0.5_μm_thick_by_direct_absorption_percent": 0.7}, "measured": ["Measured on CaMn2O4 (marokite, Pbcm): refractive index 2.1 (single crystal, at 589 nm, least principal value, approximate value).", "Measured on CaMn2O4 (marokite, Pbcm): refractive index 2.42 (single crystal, at 589 nm, middle principal value, approximate value)."], "structure": {"cell": {"a": 3.283, "b": 4.982, "c": 5.858, "alpha": 68.21, "beta": 80.29, "gamma": 82.44}, "sites": [["Ca", "1a", 0, 0, 0], ["Mn", "2i", 0.3056, 0.2812, 0.461], ["O", "2i", 0.1443, 0.4715, 0.6983], ["O", "2i", 0.4064, 0.0223, 0.285]], "relaxed_in": "r²SCAN+U (U = 1.7 eV on Mn)", "starting_structure": "a calculated one from the Alexandria database"}, "ground_state": {"method": "r²SCAN+U", "program": "dft", "energy_above_hull_meV_per_atom": 65, "magnetic_order": "antiferromagnetic"}, "notes_on_the_results": {"notes": ["Every transition is moved up by 1.44 eV, which makes the least direct gap 3.61 eV, as in HSE06. The band gap in HSE06 is 3.53 eV, and without phonons nothing is absorbed between the two.", "The transition across r²SCAN+U's least direct gap, at a point near k = (−0.05, 0.41, 0.52), is weak: its Kane energy 2|p|²/m is 0.08 eV, as a mean over polarisations. The first transition at that point whose mean Kane energy is 1 eV or more lies 2.63 eV higher.", "Some polarisation reaches 1 per μm at 3.61 eV, and at 4.06 eV all of them do, a spread of 0.44 eV. The first polarisation lies at 11° from a and the last at 42° from c, 74° apart.", "Up to 11 eV, the mean ε₂, smoothed by 0.1 eV, has 5 peaks, of which the lowest in energy and the most prominent are 2.2 at 4.8 eV, 4.7 at 6.0 eV, 4.1 at 6.8 eV and 5.1 at 7.9 eV.", "The remaining notes are on the crystal's structure and ground state.", "The crystal lies 65 meV per atom above another structure of this formula, a measured one (COD 9012372) in space group Pbcm."]}, "run_times": {"this_property": ["HSE06 single point with band energies (7 atoms, 96 k-points, bands at 7 k-points, spin-polarised): 29 s on 16 vCPUs (Intel Xeon).", "r²SCAN+U single point with independent-particle optics (7 atoms, 462 k-points, 68 bands, k·p interpolation between the k-points, spin-polarised): 35 s on 16 vCPUs (AMD EPYC).", "r²SCAN+U single point with independent-particle optics (7 atoms, 462 k-points, 1 k-point for the optics, 26 empty bands, spin-polarised): 21 s on 16 vCPUs (AMD EPYC).", "Together these used 23 vCPU-minutes."]}}